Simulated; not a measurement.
{"formula": "La4Ag3Au", "space_group": "P4/mmm", "property": "orbital make-up of the electronic states", "method": {"name": "r²SCAN, with Löwdin's projections of the states", "program": "our DFT code", "known_error": "In our tests on 61 crystals, our DFT code and VASP agreed within 0.05 eV on a centre and 1 point on a share nine times in ten, but another choice of orbitals often changes a share by 10 to 60% of itself, and typically moves a centre by 0.1 eV, or by 0.3 for an early metal's d and 0.7 for a metal's p."}, "notes": ["Our DFT code projects the states on free atoms' orbitals, made orthogonal by Löwdin's method, and our own script averages over energy, so counts and shares are approximate.", "A shell's centre is the mean energy of the middle 80% of its filled states, over all its element's atoms, and its marks are the means around their 10% and 90% points. Its count includes its share of the bonds, so a formally empty shell has one too.", "Energies are from the Fermi level, and states are counted down to −12 eV, or −17 for La 5d. A shell may have gaps between its marks, so its centre is a mean and needn't be a level. Weight in a distant band can pull a mark far out, and the centre too.", "Densities of states are of both spins, and are converged to about 5%, except beside narrow peaks and in dips. Those at the Fermi level are averaged over about 0.1 eV, so beside a steep edge they take in its tail.", "The rest of the states lies in shells that aren't named, such as most elements' outer s, or in no orbital, as between the atoms. Most metals' empty p shells aren't projected on, so their neighbours' counts and shares take in part of that weight.", "The d shell of La is wide enough to take in part of the neighbours' states, so its weight in the filled states and at the Fermi level can be too high.", "The f shell of La is empty in the free atom, so its count is mixed in from other states, and its weight in the filled states and at the Fermi level depends much on the projection.", "These states are calculated without spin–orbit coupling, which would split Au 5d."], "caution": "The crystal's structure or ground state is in some doubt; see the notes after the results.", "values": {"filled_shells": {"La 5d": {"electrons_per_atom": 2.2, "centre_eV": -1.89, "lower_mark_eV": -5.1, "upper_mark_eV": -0.2}, "La 4f": {"electrons_per_atom": 0.2, "centre_eV": -1.66, "lower_mark_eV": -5.1, "upper_mark_eV": -0.1}, "Ag 4d": {"electrons_per_atom": 9.7, "centre_eV": -5.04, "lower_mark_eV": -5.3, "upper_mark_eV": -4.7}, "Au 5d": {"electrons_per_atom": 9.5, "centre_eV": -4.88, "lower_mark_eV": -5.3, "upper_mark_eV": -4.3}}, "states_at_the_fermi_level_per_eV_per_atom": 0.77, "mean_states_per_eV_per_atom_in_ranges_from_the_fermi_level": {"−1.5 to 0 eV": 0.63, "−0.3 to 0 eV": 0.82, "0 to 0.3 eV": 1.03, "0 to 1.5 eV": 1.41}, "shares_at_the_fermi_level_percent": {"La 5d": 68, "La 4f": 8, "Ag 4d": 3, "Au 5d": 1, "the rest": 19}, "states_at_the_fermi_level_per_eV_per_atom_of_its_element": {"La 5d": 1.05, "La 4f": 0.12, "Ag 4d": 0.066, "Au 5d": 0.081}}, "structure": {"cell": {"a": 3.806, "c": 15.226}, "sites": [["La", "2g", 0, 0, 0.1263], ["La", "2g", 0, 0, 0.3798], ["Ag", "1c", 0.5, 0.5, 0], ["Ag", "2h", 0.5, 0.5, 0.2498], ["Au", "1d", 0.5, 0.5, 0.5]], "relaxed_in": "r²SCAN", "starting_structure": "a calculated one from the Alexandria database"}, "ground_state": {"method": "r²SCAN", "program": "our DFT code", "energy_above_hull_meV_per_atom": 21, "magnetic_order": "none"}, "notes_on_the_results": {"notes": ["Within 1.5 eV of the Fermi level the density of states, per eV and atom and averaged over about 0.1 eV, is highest (3.40) at the upper end of that range. Within 1.5 eV of the Fermi level it is lowest (0.20) at the lower end of that range.", "The remaining notes are on the crystal's structure and ground state.", "The crystal lies 21 meV per atom above another structure of this formula, one from OQMD in space group Pm."]}, "run_times": {"this_property": ["Our DFT code, r²SCAN single point with density of states (8 atoms, 243 k-points, 1,445-point k-mesh for the density of states): 13 s on 16 vCPUs (AMD EPYC)."]}}